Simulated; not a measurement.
{"formula": "Ca3EuPt2Si6", "space_group": "P6/mmm", "property": "relaxed structure and formation energy", "method": {"name": "r²SCAN", "program": "dft", "known_error": "On alloys and other crystals with few anions or none in our tests, it missed measured formation enthalpies by 0.05 eV per atom and volumes by 1.5% on average. Its competing phases and elements may have used any of our builds. Put on one zero, their energies agreed within 0.13 meV per atom in nine of ten, but about one magnetic run in fifty ended in another state."}, "notes": ["A learned potential took the relaxation's first steps, and DFT finished it. No distortion of lower symmetry was looked for, except any that an order of spins or orbitals brings, so the crystal may be unstable against one.", "The values with spin–orbit coupling rest on a further run, with no atom moved and the spins started along c. All the others leave it out.", "The hull is built from a list of measured and predicted phases of these elements, in the same method. Most of those were relaxed by a learned potential and then loosely by DFT, which in a few left the potential's cell as it was.", "In our tests the cohesive energies of 22 transition metals missed by 0.4 eV per atom on average, and a compound carries its elements' errors in proportion.", "The states at the Fermi level are averaged over about 0.1 eV.", "Our list of phases has no other structure of this formula, so none was compared.", "r²SCAN puts Eu's filled 4f levels too high, which narrows the gap of a compound of divalent Eu or closes it, and its volume can be 5% too small. It also binds trivalent Eu too weakly, by about 0.6 eV for each Eu atom beyond its usual error, in our test against measurement.", "r²SCAN can choose the wrong magnetic order in a metal."], "structure": {"cell": {"a": 8.194, "c": 4.268}, "sites": [["Ca", "3f", 0.5, 0, 0], ["Eu", "1a", 0, 0, 0], ["Pt", "2d", "1/3", "2/3", 0.5], ["Si", "6m", 0.1665, 0.333, 0.5]], "relaxed_in": "r²SCAN", "before_relaxation": {"source": "a calculated one, made by putting other elements into a structure from the Materials Project or the Crystallography Open Database and relaxing it with the learned potential PET-OMat", "space_group": "P6/mmm", "cell": {"a": 8.211, "c": 4.309}, "sites": [["Ca", "3f", 0.5, 0, 0], ["Eu", "1a", 0, 0, 0], ["Pt", "2d", "1/3", "2/3", 0.5], ["Si", "6m", 0.1658, 0.3316, 0.5]]}}, "values": {"formation_energy_eV_per_atom": -0.881, "energy_above_hull_meV_per_atom": 0, "cohesive_energy_eV_per_atom": 4.86, "band_gap_eV": 0.0, "states_at_fermi_level_per_eV_per_atom": 0.24, "unenhanced_sommerfeld_coefficient_mJ_per_K2_per_mol_of_atoms": 0.57, "density_g_per_cm3": 5.56, "volume_Å3_per_atom": 20.68, "magnetic_order": "antiferromagnetic", "kind_of_order_is_decided_in_this_method": true, "net_moment_μB_per_formula_unit": 0.0, "formation_energy_with_spin_orbit_eV_per_atom": -0.877, "band_gap_with_spin_orbit_eV": 0.0, "states_at_fermi_level_with_spin_orbit_per_eV_per_atom": 0.28, "dimensions_of_bonding": 3, "is_polar": false, "nearest_neighbours_Å": {"Si–Si": 2.36, "Pt–Si": 2.37, "Eu–Si": 3.18, "Ca–Pt": 3.19}, "neighbours": {"Ca": "4 Pt at 3.19 Å and 8 Si at 3.19 Å", "Eu": "12 Si at 3.18 Å", "Pt": "3 Si at 2.37 Å and 6 Ca at 3.19 Å", "Si": "2 Si at 2.36 Å, 1 Pt at 2.37 Å, 2 Eu at 3.18 Å and 4 Ca at 3.19 Å"}, "lowest_mixture_of_other_formulas": [{"formula": "Ca2PtSi3", "space_group": "P6/mmm", "share_of_atoms": 0.75, "formation_energy_eV_per_atom": -0.848, "structure_is_by_analogy": true}, {"formula": "Eu2PtSi3", "space_group": "P6/mmm", "share_of_atoms": 0.25, "formation_energy_eV_per_atom": -0.923, "structure_is_by_analogy": true}], "energy_above_that_mixture_meV_per_atom": -14}, "notes_on_the_results": {"notes": ["The formation energy is relative to fcc Ca, distorted bcc Eu (antiferromagnetic in r²SCAN), fcc Pt and diamond Si."]}, "run_times": {"relaxation_and_ground_state": ["r²SCAN single point, 4 runs (12 atoms, spin-polarised): from 16 s (54 k-points) to 37 s (324 k-points, light settings) on 4 vCPUs (Intel Xeon), summing to 1.8 min.", "r²SCAN single point, 6 runs (spin-polarised): from 11 s (12 atoms, 360 k-points, light settings) to 60 s (24 atoms, 162 k-points, light settings) on 16 vCPUs (Intel Xeon), summing to 3.2 min.", "r²SCAN relaxation (12 atoms, 225 k-points, spin-polarised, 5 steps): 29 s on 16 vCPUs (Intel Xeon).", "r²SCAN single point with band energies (24 atoms, 6×6×6 k-mesh, bands at 58 k-points, spin-polarised): 48 s on 16 vCPUs (Intel Xeon).", "r²SCAN single point with density of states (24 atoms, 4×4×4 k-mesh, 8×8×8 k-mesh for the density of states, spin-polarised): 61 s on 16 vCPUs (Intel Xeon).", "r²SCAN+SOC single point with density of states (24 atoms, 4×4×4 k-mesh, 8×8×8 k-mesh for the density of states): 54 s on 16 vCPUs (AMD EPYC).", "Together these used 1.8 vCPU-hours."]}}